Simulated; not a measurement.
{"formula": "FeZnSb2", "space_group": "P-3m1", "property": "electric field gradients and quadrupole couplings", "method": {"name": "r²SCAN", "program": "dft", "known_error": "In our tests on 74 crystals, none a known magnet or with a U, 83 quadrupole couplings lay typically 10% from the measured ones, but small ones can be far off, and in four salts with nearly degenerate d orbitals Fe's Mössbauer splittings were mostly 1.6 to 3 times too large."}, "notes": ["The gradients are for atoms at rest. Vzz is the tensor's principal value of largest size. A coupling is the size of eQVzz/h, for the isotope's tabulated quadrupole moment Q (Stone, IAEA, INDC(NDS)-0833, 2021).", "Spin–orbit coupling is left out, which can move the gradients at and beside Sb. In our tests it moved some heavy elements' by next to nothing, and Bi's in Bi₂Se₃ by over half.", "The gradients are those of the magnetic state, whose order, uneven filling of the orbitals or slight distortion can give a site a gradient or an asymmetry that the structure's symmetry forbids. Where it makes a site's atoms differ, the largest is given. An NQR line leaves out the hyperfine field of that order, which would split it.", "The remaining notes are on the crystal's structure and ground state.", "r²SCAN puts the magnetic metals Cr, Fe and Co too low in energy beside many of their compounds, so one that has been made can seem unstable, most of all where that element is among its competing phases.", "A non-collinear magnetic order, of which none was calculated, may be lower.", "r²SCAN can give a metal moments that are too large, or that the real one lacks, and can choose the wrong order."], "caution": "Some of these results are doubtful; see the notes after them.", "values": {"sites": {"Fe": {"Vzz_1e21_V_per_m2": -2.13, "asymmetry": 0.77}, "Zn": {"Vzz_1e21_V_per_m2": -5.29, "asymmetry": 0.14, "isotope": "67Zn", "quadrupole_coupling_size_MHz": 15.6, "highest_NQR_line_MHz": 4.66}, "Sb": {"Vzz_1e21_V_per_m2": 5.48, "asymmetry": 0.07, "Vzz_axis": "at 61° to its shortest bond (to Fe)", "isotope": "121Sb", "quadrupole_coupling_size_MHz": 72.0, "highest_NQR_line_MHz": 21.6}}}, "structure": {"cell": {"a": 4.291, "c": 5.183}, "sites": [["Fe", "1a", 0, 0, 0], ["Zn", "1b", 0, 0, 0.5], ["Sb", "2d", "1/3", "2/3", 0.2156]], "relaxed_in": "r²SCAN", "starting_structure": "a calculated one from the Materials Project"}, "ground_state": {"method": "r²SCAN", "program": "dft", "energy_above_hull_meV_per_atom": 150, "magnetic_order": "antiferromagnetic"}, "notes_on_the_results": {"notes": ["By Löwdin's projections, Sb's p orbital along the axis of Vzz holds 1.21 electrons, and the two across it 1.27 each on average. These counts move charge from anions to cations, so they compare only between sites with like neighbours, and to about 0.03 electron. In our tests an imbalance of under 0.2 electron followed the gradient poorly.", "At Fe and Zn, a coarser mesh of k-points may change the gradient by up to a quarter, or by 0.04 × 10²¹ V/m² where it is small.", "The remaining notes are on the crystal's structure and ground state.", "In its magnetic order, a distortion strains the crystal by up to 0.8%, which is averaged out in the structure that is given."]}, "run_times": {"this_property": ["r²SCAN single point with electric field gradients, 2 runs (8 atoms, spin-polarised): 34 s (1,152 k-points) and 45 s (2,400 k-points) on 16 vCPUs (AMD EPYC).", "r²SCAN single point (8 atoms, 2,048 k-points, spin-polarised): 81 s on 16 vCPUs (AMD EPYC).", "Together these used 43 vCPU-minutes."]}}